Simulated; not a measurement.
{"material": "amorphous SiO₂/largely crystalline HfO₂ with an oxide layer of 50% Nb and 50% Tl", "family": "dipole layers between amorphous silica and largely crystalline hafnia", "design": {"dopant": "Nb", "codopant": "Tl", "share": 50}, "added_cations_1e14_per_cm2": {"Nb": 3.63, "Tl": 3.63}, "method": "Learned potentials made this structure. NEP89 quenched the two films, and PET-MAD relaxed them, and then, with every mass set to 25 u, melted the middle of the stack at 5000 K, held it at 3200 K for 4.5 ps, cooled it to 1400 K in 9 ps and then to 100 K, and relaxed it. r²SCAN at 500 eV (PAW, Γ point, dipole correction) then relaxed it for up to 12 steps, towards 0.12 eV/Å. Atoms tagged 0 stayed where the potentials put them, and those tagged 2 moved as one body. The undoped stacks' and crystalline oxides' values were calculated beforehand in the DFT code, with the same PAW files. A threshold shift is the vacuum step of a blank, which is the same stack with a layer of HfO₂, less this stack's.", "check_against_measurements": "This method missed its check: for six elements, differences between mean shifts were 0.32 V off, where 0.25 was allowed and predicting no change gives 0.44. That supports a large change's direction, and not its size. The other quantities are unchecked. No measured shift was compared for Nb. No measured shift was compared for Tl.", "limits": "There is no silicon channel, gate metal or fixed charge, and the layer was put at the interface by hand. The potentials have no explicit long-range electrostatics. PET-MAD's energies favour large dipoles more than r²SCAN's do, so it probably exaggerates differences between layers. The slab's free faces can set its gap. The melt's height is fixed by an assumed volume for each oxide, which the added thickness mostly repeats.", "note": "This is one small glass. Its step scatters from glass to glass by 0.6 to 1.2 V, depending on the layer, so only the mean of many is a prediction. A state's shares are as the DFT code divides it among the atoms, and another division would give other shares.", "zero_of_the_shifts": "The blank only adds HfO₂ to HfO₂, which should shift nothing, yet its vacuum step lies 0.26 ± 0.05 V from that of the stack with no layer, for an unknown cause. So the zero of these shifts is unsure by about that much, and those from the blank were mostly more negative than the measured ones.", "threshold_shift_of_all_cells_V": {"mean": -0.577, "standard_error": 0.077, "cells": 125, "mean_from_the_stack_with_no_layer": -0.313}, "r2SCAN": {"vacuum_step_hafnia_less_silica_eV": -1.087, "slab_gap_eV": 3.56, "highest_filled_state_shares": {"O": 0.71, "Si": 0.0, "Hf": 0.02, "Tl": 0.25, "Nb": 0.02}, "lowest_empty_state_shares": {"O": 0.32, "Si": 0.0, "Hf": 0.07, "Tl": 0.01, "Nb": 0.6}, "threshold_shift_V": -0.808, "largest_force_left_eV_per_angstrom": 0.255, "dopants": {"Nb": {"effective_coordination_number": 4.84, "oxygen_bond_angstrom": 1.936, "share_of_its_oxygens_on_Si": 0.24, "share_of_its_oxygens_on_Hf": 0.67}, "Tl": {"effective_coordination_number": 5.52, "oxygen_bond_angstrom": 2.824, "share_of_its_oxygens_on_Si": 0.47, "share_of_its_oxygens_on_Hf": 0.47}}, "Si_O_Si_bridges": 45, "oxygens_on_one_Si": 6, "O_O_bonds": 0}, "structure_from_the_learned_potentials": {"cell_angstrom": [10.5, 10.5, 30.0], "elements": "O O O O Si Si O Si Si Si Si O O Si O O O O Si O O O Si O O O Si Si O Si Si Si Si O O O O Si O O O Si O Si O O O O Si O O O O O O Si Si O Si O O O O O Si O O O O Si O O Hf O O O O O O O O O O O O O O Hf O Hf O Hf O O Hf O O O O O Hf Hf O Hf O O O O O Hf O Hf Hf Hf O Hf O Hf O Hf O O O O O O Hf Hf Hf O Hf O O O Hf Hf Hf O O O O Hf Hf O O O O Tl O O Nb O Nb O Nb O Nb O Tl O O O Tl Tl", "tags": "11100110101111110100100100100100010101110111101110000011010011101010010111211112112221122211221212112121222222211222121212121112221211212112111211111111111111111111", "positions_angstrom": [[1.291, 3.228, 10.68], [0.191, 6.874, 13.635], [0.993, 4.421, 13.718], [1.158, 9.436, 7.539], [10.282, 9.322, 8.345], [6.934, 6.121, 12.555], [2.108, 1.745, 12.552], [3.871, 9.848, 6.853], [10.376, 3.374, 14.271], [7.702, 5.45, 6.805], [3.526, 0.353, 9.666], [4.154, 6.803, 11.081], [1.127, 5.731, 11.354], [9.431, 7.928, 13.542], [3.938, 8.551, 13.068], [9.359, 3.128, 13.018], [6.388, 6.367, 6.606], [10.43, 0.992, 11.433], [8.786, 3.986, 9.198], [4.925, 8.612, 6.683], [10.2, 4.734, 9.367], [4.45, 1.598, 9.175], [5.206, 7.167, 7.366], [8.162, 10.44, 11.226], [5.641, 7.363, 8.931], [8.546, 9.056, 5.765], [4.077, 7.011, 12.685], [4.771, 2.083, 7.662], [7.656, 3.997, 6.07], [1.125, 4.703, 10.089], [1.164, 9.407, 5.927], [3.706, 4.853, 8.262], [9.131, 0.048, 6.168], [4.853, 4.908, 9.435], [3.899, 6.18, 7.326], [8.216, 3.533, 10.621], [9.299, 10.493, 7.798], [7.984, 3.28, 12.196], [4.035, 0.59, 13.598], [5.5, 6.442, 13.296], [9.624, 7.906, 7.885], [9.724, 10.051, 11.254], [2.806, 6.22, 13.291], [7.354, 0.428, 12.558], [4.066, 10.202, 11.023], [0.422, 7.996, 5.519], [2.037, 0.887, 9.955], [6.701, 6.195, 10.962], [5.354, 6.309, 10.099], [3.931, 3.467, 7.43], [6.352, 2.299, 7.529], [4.395, 0.877, 6.618], [0.125, 0.099, 5.462], [2.744, 9.601, 5.668], [3.187, 1.446, 15.94], [1.339, 1.705, 11.156], [9.46, 7.758, 6.249], [8.161, 7.043, 12.967], [7.792, 2.586, 6.876], [8.871, 6.288, 6.029], [7.215, 4.55, 12.868], [6.972, 2.021, 12.34], [7.656, 9.135, 17.241], [8.246, 1.367, 5.886], [4.514, 9.977, 12.562], [8.867, 2.793, 8.087], [0.633, 2.025, 14.793], [2.251, 5.004, 8.96], [7.91, 5.144, 8.41], [1.243, 5.842, 12.978], [3.472, 9.816, 8.441], [10.342, 9.355, 9.938], [10.027, 2.121, 16.977], [5.904, 7.539, 18.812], [1.545, 9.416, 24.536], [9.091, 3.121, 18.544], [5.745, 9.373, 20.687], [5.989, 10.304, 15.76], [5.216, 2.393, 17.264], [6.787, 5.918, 24.538], [3.191, 9.3, 20.595], [8.128, 0.367, 13.946], [1.859, 7.666, 22.719], [9.602, 9.421, 24.486], [9.599, 5.925, 24.493], [6.534, 4.24, 19.076], [0.462, 2.35, 20.891], [5.64, 0.668, 24.107], [4.39, 4.176, 22.526], [8.232, 5.922, 23.016], [5.883, 5.954, 20.731], [4.592, 7.561, 20.491], [4.389, 0.669, 22.52], [7.115, 4.17, 22.723], [4.605, 0.316, 16.994], [7.114, 0.67, 22.722], [3.364, 5.98, 20.843], [4.345, 5.928, 24.484], [8.697, 5.782, 20.655], [8.545, 7.701, 19.128], [5.644, 4.17, 24.11], [4.595, 0.642, 20.383], [7.114, 7.67, 22.725], [4.79, 4.184, 20.417], [1.863, 0.668, 22.718], [9.642, 0.67, 22.532], [9.601, 2.42, 24.487], [6.788, 9.42, 24.538], [1.86, 4.172, 22.713], [2.977, 9.418, 23.002], [4.346, 9.421, 24.475], [9.763, 0.766, 20.44], [1.914, 9.693, 18.99], [0.397, 0.668, 24.113], [9.641, 4.172, 22.533], [5.639, 7.669, 24.111], [5.829, 0.324, 18.634], [0.398, 4.169, 24.114], [7.741, 5.812, 17.43], [0.395, 7.667, 24.117], [0.541, 9.673, 20.659], [1.544, 5.915, 24.537], [8.554, 9.399, 20.912], [1.544, 2.422, 24.53], [3.748, 4.434, 15.692], [3.271, 2.526, 20.934], [7.094, 2.23, 18.637], [2.98, 5.92, 23.005], [8.23, 9.42, 23.014], [4.347, 2.421, 24.474], [9.679, 3.963, 20.393], [6.788, 2.42, 24.534], [0.615, 0.945, 18.736], [3.378, 9.262, 17.551], [8.232, 2.42, 23.013], [10.047, 7.928, 20.416], [2.979, 2.421, 23.0], [8.384, 2.396, 20.922], [3.226, 0.989, 18.894], [9.642, 7.667, 22.532], [0.862, 4.477, 19.586], [1.836, 2.719, 19.458], [7.238, 9.347, 19.235], [4.389, 7.668, 22.522], [7.882, 1.712, 16.722], [0.904, 7.93, 18.929], [8.287, 0.589, 19.078], [10.161, 6.734, 16.786], [5.722, 2.288, 20.312], [1.608, 9.772, 14.427], [8.109, 10.231, 15.836], [1.548, 2.983, 17.341], [3.471, 3.238, 16.954], [8.957, 8.53, 14.942], [2.195, 0.871, 14.321], [9.939, 9.007, 12.452], [7.26, 6.109, 19.133], [6.107, 9.922, 12.566], [4.326, 3.4, 13.164], [9.852, 0.232, 16.378], [3.59, 3.989, 18.752], [9.618, 3.738, 15.647], [4.806, 7.399, 16.337], [6.997, 4.094, 15.744]]}, "structure_after_r2SCAN": {"cell_angstrom": [10.5, 10.5, 30.0], "elements": "O O O O Si Si O Si Si Si Si O O Si O O O O Si O O O Si O O O Si Si O Si Si Si Si O O O O Si O O O Si O Si O O O O Si O O O O O O Si Si O Si O O O O O Si O O O O Si O O Hf O O O O O O O O O O O O O O Hf O Hf O Hf O O Hf O O O O O Hf Hf O Hf O O O O O Hf O Hf Hf Hf O Hf O Hf O Hf O O O O O O Hf Hf Hf O Hf O O O Hf Hf Hf O O O O Hf Hf O O O O Tl O O Nb O Nb O Nb O Nb O Tl O O O Tl Tl", "tags": "11100110101111110100100100100100010101110111101110000011010011101010010111211112112221122211221212112121222222211222121212121112221211212112111211111111111111111111", "positions_angstrom": [[1.406, 2.96, 10.374], [0.252, 6.696, 13.565], [1.2, 4.369, 13.94], [1.158, 9.436, 7.539], [10.282, 9.322, 8.345], [7.041, 6.07, 12.509], [2.184, 2.05, 12.701], [3.871, 9.848, 6.853], [10.598, 3.244, 14.32], [7.702, 5.45, 6.805], [3.774, 0.231, 9.732], [4.206, 6.739, 11.081], [1.278, 5.379, 11.448], [9.56, 7.802, 13.472], [4.138, 8.543, 12.993], [9.606, 3.116, 13.021], [6.388, 6.367, 6.606], [10.644, 0.907, 11.59], [8.786, 3.986, 9.198], [4.925, 8.612, 6.683], [10.22, 4.686, 9.427], [4.45, 1.598, 9.175], [5.206, 7.167, 7.366], [8.339, 10.43, 11.386], [5.641, 7.363, 8.931], [8.546, 9.056, 5.765], [4.187, 6.982, 12.679], [4.771, 2.083, 7.662], [7.656, 3.997, 6.07], [1.179, 4.522, 10.072], [1.164, 9.407, 5.927], [3.706, 4.853, 8.262], [9.131, 0.048, 6.168], [4.885, 4.888, 9.398], [3.899, 6.18, 7.326], [8.282, 3.47, 10.641], [9.299, 10.493, 7.798], [8.187, 3.258, 12.246], [4.146, 0.626, 13.279], [5.609, 6.377, 13.256], [9.624, 7.906, 7.885], [9.89, 10.011, 11.323], [2.908, 6.232, 13.317], [7.606, 0.406, 12.762], [4.715, 10.012, 10.838], [0.422, 7.996, 5.519], [2.387, 0.557, 10.464], [6.751, 6.1, 10.923], [5.394, 6.273, 10.082], [3.931, 3.467, 7.43], [6.352, 2.299, 7.529], [4.395, 0.877, 6.618], [0.125, 0.099, 5.462], [2.744, 9.601, 5.668], [3.453, 0.882, 16.001], [1.539, 1.647, 11.297], [9.46, 7.758, 6.249], [8.23, 7.066, 12.856], [7.792, 2.586, 6.876], [8.871, 6.288, 6.029], [7.443, 4.551, 12.896], [7.213, 1.992, 12.526], [8.134, 8.696, 17.291], [8.246, 1.367, 5.886], [4.812, 9.915, 12.469], [8.867, 2.793, 8.087], [0.879, 1.904, 14.852], [2.251, 5.004, 8.96], [7.91, 5.144, 8.41], [1.391, 5.694, 13.037], [3.472, 9.816, 8.441], [10.39, 9.389, 9.927], [10.352, 1.908, 16.934], [6.382, 7.019, 18.933], [2.043, 8.816, 24.664], [9.595, 2.668, 18.694], [6.239, 8.816, 20.794], [6.365, 9.892, 15.905], [5.451, 1.878, 17.274], [7.286, 5.318, 24.667], [3.69, 8.721, 20.77], [8.422, 0.336, 14.133], [2.358, 7.066, 22.847], [10.101, 8.821, 24.614], [10.097, 5.325, 24.621], [6.99, 3.66, 19.234], [0.92, 1.754, 21.039], [6.138, 0.068, 24.235], [4.888, 3.576, 22.654], [8.73, 5.322, 23.145], [6.375, 5.398, 20.82], [5.078, 7.002, 20.611], [4.888, 0.068, 22.649], [7.614, 3.57, 22.851], [4.926, -0.178, 17.161], [7.612, 0.07, 22.851], [3.877, 5.391, 20.965], [4.844, 5.328, 24.612], [9.217, 5.244, 20.762], [8.99, 7.119, 19.162], [6.142, 3.57, 24.238], [5.081, 0.069, 20.507], [7.612, 7.07, 22.853], [5.209, 3.625, 20.515], [2.361, 0.068, 22.847], [10.14, 0.07, 22.661], [10.1, 1.82, 24.616], [7.287, 8.82, 24.667], [2.358, 3.572, 22.841], [3.476, 8.818, 23.131], [4.845, 8.821, 24.604], [10.318, 0.101, 20.58], [2.381, 9.051, 19.172], [0.895, 0.068, 24.242], [10.139, 3.572, 22.662], [6.138, 7.069, 24.239], [6.315, -0.165, 18.752], [0.896, 3.569, 24.242], [7.977, 5.291, 17.482], [0.893, 7.067, 24.245], [1.021, 8.971, 20.89], [2.042, 5.315, 24.665], [9.014, 8.768, 21.014], [2.043, 1.822, 24.658], [3.996, 3.852, 15.673], [3.742, 1.94, 21.06], [7.68, 1.678, 19.011], [3.478, 5.32, 23.134], [8.728, 8.82, 23.143], [4.845, 1.821, 24.603], [10.208, 3.402, 20.542], [7.286, 1.82, 24.662], [1.183, 0.232, 19.009], [3.826, 8.717, 17.739], [8.73, 1.82, 23.141], [10.463, 7.281, 20.525], [3.477, 1.821, 23.129], [8.846, 1.804, 20.986], [3.729, 0.436, 19.021], [10.14, 7.067, 22.661], [1.392, 3.888, 19.784], [2.296, 2.076, 19.596], [7.709, 8.798, 19.32], [4.887, 7.068, 22.651], [8.204, 1.359, 16.95], [1.287, 7.36, 19.007], [8.846, -0.013, 19.198], [10.339, 6.621, 16.777], [6.192, 1.728, 20.514], [1.783, 9.74, 14.12], [8.436, 9.987, 15.96], [1.857, 2.385, 17.5], [3.781, 2.721, 17.015], [9.122, 8.356, 14.903], [2.46, 0.784, 14.296], [10.13, 8.88, 12.428], [7.694, 5.547, 19.232], [6.36, 9.9, 12.85], [4.474, 3.418, 13.098], [10.222, 0.002, 16.409], [3.997, 3.412, 18.856], [9.786, 3.496, 15.703], [6.16, 7.136, 16.239], [7.126, 3.458, 15.79]]}, "run_times": ["melt and quench of 2 cells with the learned potential PET-MAD, 64 runs (164 atoms): 2,164 to 11,485 s each on 4 vCPUs (AMD EPYC, Intel Xeon).", "r²SCAN relaxation, 126 runs (164 atoms): 118 to 1,470 s each on 16 vCPUs (AMD EPYC, Intel Xeon).", "HSE06 single point, 4 runs (164 atoms): 446 to 1,003 s each on 16 vCPUs (AMD EPYC, Intel Xeon)."]}